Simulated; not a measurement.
{"formula": "V4SnC2As", "space_group": "P-6m2", "property": "optical response and colour of a metal", "method": {"name": "r²SCAN", "program": "dft", "known_error": "In our tests on 21 metals, its reflectance near 633 nm missed the measured one by 4 percentage points in the median, but by 19 to 28 in copper, TiN and AuAl₂, and in an earlier test by 38 in VN."}, "notes": ["The spectrum is that of independent particles, without local fields or spin–orbit coupling. The free electrons' damping isn't calculated, but taken as 0.1 eV. The transitions between bands are smeared by 0.1 eV, and their lifetimes, which would smooth peaks and dips, are left out.", "A reflectance is a flat surface's at normal incidence, and the colour is that of its mirror reflection in daylight. They and ε are means over polarisations. The film is free-standing and has that mean ε, and the sunlight is AM1.5G. The sphere is far smaller than the wavelength, and a value for a range is a mean over photon energy.", "These are the figures of the magnetic order that is given, and can change much with that order. The plasma energy and colour can be far off if the moments are false.", "The lowest plasmon is taken as the first energy at which ε₁ rises through zero with an ε₂ under 2, or under 5 if that zero is sharp. The strongest peak of energy loss can lie far higher. Over 8 eV ε₁ often grazes zero, so the plasmon can be many eV wide, and another zero could have counted. Its energy hasn't been tested against measurement.", "The remaining notes are on the crystal's structure and ground state.", "r²SCAN puts grey tin, the reference for Sn, about 0.1 eV per atom too far below white tin, the metal (against the real difference in Mehl et al., arXiv:2010.07168). So a metal's formation energy can be about 0.1 eV too high for each Sn atom, as our fit to measured intermetallics also finds, with a wide scatter. That changes its energy above the hull only where elemental Sn is a competing phase.", "r²SCAN can give a metal moments that are too large, or that the real one lacks, and can choose the wrong order."], "caution": "The crystal's structure or ground state is in some doubt; see the notes after the results.", "values": {"unscreened_plasma_energy_of_free_electrons_eV": 3.61, "least_unscreened_plasma_energy_over_polarisations_eV": 2.92, "polarisation_of_plasmon_and_onset": "across c", "lowest_plasmon_eV": 17.71, "interband_onset_eV": null, "reflectance_percent": {"450 nm": 45, "550 nm": 50, "633 nm": 52, "650 nm": 52}, "permittivity_at_633_nm": {"ε1": -0.02, "ε2": 17}, "interband_ε2": {"0.5 eV": 70, "0.75 eV": 52, "1 eV": 40, "1.25 eV": 33, "1.5 eV": 30, "2 eV": 17, "3 eV": 14, "5 eV": 16}, "plasmonic_quality_−ε1/ε2_at_633_nm": 0.0, "colour_CIELAB": {"L*": 76, "a*": 0, "b*": 5, "C*": 5}, "sunlight_absorbed_by_an_opaque_piece_percent": 43, "daylight_through_a_10_nm_film_percent": 27, "width_of_hyperbolic_range_eV": 0.0, "absorption_of_a_small_sphere_in_water_um2_per_um3": {"400 to 700 nm": 14, "700 to 1350 nm": 5.1}, "mean_interband_ε2_from_800_to_2500_nm": 43}, "structure": {"cell": {"a": 3.099, "c": 12.162}, "sites": [["V", "2g", 0, 0, 0.3541], ["V", "2h", "1/3", "2/3", 0.1858], ["Sn", "1a", 0, 0, 0], ["C", "2i", "2/3", "1/3", 0.2667], ["As", "1d", "1/3", "2/3", 0.5]], "relaxed_in": "r²SCAN", "starting_structure": "a calculated one from the Open Quantum Materials Database"}, "ground_state": {"method": "r²SCAN", "program": "dft", "energy_above_hull_meV_per_atom": 52, "magnetic_order": "ferromagnetic", "kind_of_order_is_decided_in_this_method": false}, "notes_on_the_results": {"notes": ["The free electrons' plasma energy is 3.61 eV (3.9 across c and 2.9 along c). The plasmon is given for light polarised across c, where the crystal conducts best. That polarisation's ε₁ first rises through zero at 0.87 eV, but with an ε₂ of 43 that is too damped to count as a plasmon. The lowest zero that is sharp, or has little loss, is the plasmon at 17.71 eV.", "Up to 8 eV, the mean ε₂ of the transitions between bands has a local peak of 16 at 4.5 eV. For light polarised across c, the ε₂ of the transitions between bands is already over 1 at 0.3 eV, the lowest energy that is looked at, so no onset is given. A clear window, in which it stays under 1 just above the plasmon, is looked for only where the plasmon lies under 5 eV.", "At 633 nm, by axis, ε is 5.3 + 15i across c and −11 + 22i along c. Depending on the polarisation, it reflects 45% across c and 66% along c, a contrast of 21 points.", "The absorption of a small sphere of it in water has no strong, clear peak between 0.5 and 5 eV, but rises to 34 μm² per μm³ by 5 eV. The sphere's plasmon needs ε₁ near −3.5 and a small ε₂.", "From 1.74 eV to 3.03 eV, ε₁ is negative for one polarisation and positive for another, and that is the widest of several such stretches. But to count as hyperbolic it has to be larger in size than ε₂ in both, and no such range is 0.05 eV wide. Within that stretch it comes nearest at 2.04 eV, where ε is 6.0 + 16i across c and −8.2 + 19i along c.", "The remaining notes are on the crystal's structure and ground state.", "The magnetic order is undecided, since the lowest states are too close to rank with confidence."]}, "run_times": {"this_property": ["r²SCAN single point with independent-particle optics (8 atoms, 1,024 k-points, 99 bands, k·p interpolation between the k-points, spin-polarised): 2.6 min on 4 vCPUs (AMD EPYC)."]}}